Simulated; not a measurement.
{"formula": "Tb2RuGe2", "space_group": "C2/m", "property": "Bader charges", "method": {"name": "r²SCAN, with Bader's analysis of the density", "program": "our DFT code", "known_error": "In our tests on ten compounds of lanthanides with 4f in the core, our DFT code's charge on the lanthanide was 0.03 to 0.08 e higher than VASP's, and no other element's differed by more."}, "notes": ["Sites are numbered by element in the order of the structure's list, and are given only where an element's atoms differ by 0.05 e or more.", "A Bader charge is not an oxidation state: in a salt it's usually smaller, and in an alloy it also counts how the atoms share the space.", "Our own script averages the atoms' charges, and gives any maximum of the density on a bond between two like atoms of a non-metal or metalloid to those atoms.", "Electrons between the atoms, as in an electride, count as an atom's unless the density has a maximum there.", "The remaining notes are on the crystal's structure and ground state.", "Tb is calculated as trivalent, with its 4f electrons held in the core, so their moment and levels are left out. Its PAW file is pslibrary's, regenerated with an added f projector that was set by agreement with VASP."], "structure": {"cell": {"a": 10.789, "b": 4.281, "c": 10.216, "beta": 118.58}, "sites": [["Tb", "4i", 0.0003, 0, 0.1726], ["Tb", "4i", 0.184, 0, 0.6113], ["Ru", "4i", 0.2712, 0, 0.1269], ["Ge", "4i", 0.3528, 0, 0.9347], ["Ge", "4i", 0.4897, 0, 0.6248]], "relaxed_in": "r²SCAN", "starting_structure": "a measured one from the Crystallography Open Database"}, "values": {"mean_charges_e": {"Tb": 1.48, "Ru": -0.99, "Ge": -0.98}, "charges_of_unlike_sites_e": {"Ge1": -0.56, "Ge2": -1.4}, "mean_basin_volumes_Å3": {"Tb": 18.2, "Ru": 21.6, "Ge": 22.8}}, "ground_state": {"method": "r²SCAN", "program": "our DFT code", "energy_above_hull_meV_per_atom": 10, "magnetic_order_without_4f_moments": "none"}, "run_times": {"this_property": ["Our DFT code, r²SCAN single point with Bader charges (10 atoms, 480 k-points): 19 s on 16 vCPUs (AMD EPYC)."]}}